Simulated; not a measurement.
{"formula": "Mn2Rh", "space_group": "Cmcm", "property": "optical response and colour of a metal", "method": {"name": "r²SCAN", "program": "dft", "known_error": "In our tests on 21 metals, its reflectance near 633 nm missed the measured one by 4 percentage points in the median, but by 19 to 28 in copper, TiN and AuAl₂, and in an earlier test by 38 in VN."}, "notes": ["The spectrum is that of independent particles, without local fields or spin–orbit coupling. The free electrons' damping isn't calculated, but taken as 0.1 eV. The transitions between bands are smeared by 0.1 eV, and their lifetimes, which would smooth peaks and dips, are left out.", "A reflectance is a flat surface's at normal incidence, and the colour is that of its mirror reflection in daylight. They and ε are means over polarisations. The film is free-standing and has that mean ε, and the sunlight is AM1.5G. The sphere is far smaller than the wavelength, and a value for a range is a mean over photon energy. The dip is the lowest clear local minimum from 390 to 750 nm, and its place is only rough.", "These are the figures of the magnetic order that is given, and can change much with that order. The plasma energy and colour can be far off if the moments are false.", "The lowest plasmon is taken as the first energy at which ε₁ rises through zero with an ε₂ under 2, or under 5 if that zero is sharp. The strongest peak of energy loss can lie far higher. Over 8 eV ε₁ often grazes zero, so the plasmon can be many eV wide, and another zero could have counted. Its energy hasn't been tested against measurement.", "The remaining notes are on the crystal's structure and ground state.", "r²SCAN can give a metal moments that are too large, or that the real one lacks, and can choose the wrong order.", "r²SCAN's large moments on Mn made several metals' volumes over 5% too large in our tests."], "structure": {"cell": {"a": 3.753, "b": 11.73, "c": 3.8}, "sites": [["Mn", "4c", 0, 0.0772, 0.25], ["Mn", "4c", 0, 0.7536, 0.25], ["Rh", "4c", 0, 0.413, 0.25]], "relaxed_in": "r²SCAN", "starting_structure": "a calculated one from the Alexandria database"}, "values": {"unscreened_plasma_energy_of_free_electrons_eV": 3.61, "least_unscreened_plasma_energy_over_polarisations_eV": 2.22, "polarisation_of_plasmon_and_onset": "along c", "lowest_plasmon_eV": 10.57, "interband_onset_eV": null, "reflectance_percent": {"450 nm": 58, "550 nm": 58, "633 nm": 60, "650 nm": 60}, "permittivity_at_633_nm": {"ε1": 3.9, "ε2": 37}, "dip_in_reflectance": {"wavelength_nm": 510, "reflectance_percent": 55}, "interband_ε2": {"0.5 eV": 26, "0.75 eV": 29, "1 eV": 30, "1.25 eV": 30, "1.5 eV": 37, "2 eV": 36, "3 eV": 23, "5 eV": 7.6}, "colour_CIELAB": {"L*": 81, "a*": 2, "b*": 1, "C*": 3}, "sunlight_absorbed_by_an_opaque_piece_percent": 41, "daylight_through_a_10_nm_film_percent": 15, "width_of_hyperbolic_range_eV": 0.0, "absorption_of_a_small_sphere_in_water_um2_per_um3": {"400 to 700 nm": 9.8, "700 to 1350 nm": 3.3}, "mean_interband_ε2_from_800_to_2500_nm": 30}, "ground_state": {"method": "r²SCAN", "program": "dft", "energy_above_hull_meV_per_atom": 0, "magnetic_order": "antiferromagnetic"}, "notes_on_the_results": {"notes": ["The free electrons' plasma energy is 3.61 eV (3.7 along a, 2.2 along b and 4.6 along c). The plasmon is given for light polarised along c, where the crystal conducts best. That polarisation's ε₁ first rises through zero at 0.85 eV, but with an ε₂ of 33 that is too damped to count as a plasmon. The lowest zero that is sharp, or has little loss, is the plasmon at 10.57 eV.", "Up to 8 eV, the mean ε₂ of the transitions between bands has a local peak of 36 at 1.6 eV. For light polarised along c, the ε₂ of the transitions between bands is already over 1 at 0.3 eV, the lowest energy that is looked at, so no onset is given. A clear window, in which it stays under 1 just above the plasmon, is looked for only where the plasmon lies under 5 eV.", "At 633 nm, by axis, ε is 7.0 + 44i along a, 0.64 + 45i along b and 4.2 + 21i along c. Depending on the polarisation, it reflects 64% along a, 65% along b and 52% along c, a contrast of 13 points.", "The absorption of a small sphere of it in water has no strong, clear peak between 0.5 and 5 eV, but rises to 68 μm² per μm³ by 5 eV. The sphere's plasmon needs ε₁ near −3.5 and a small ε₂.", "From 1.97 eV to 2.83 eV, ε₁ is negative for one polarisation and positive for another, and that is the widest of several such stretches. But to count as hyperbolic it has to be larger in size than ε₂ in both, and no such range is 0.05 eV wide. Within that stretch it comes nearest at 2.20 eV, where ε is −3.5 + 33i along a, −6.5 + 29i along b and 4.8 + 21i along c."]}, "run_times": {"this_property": ["r²SCAN single point with independent-particle optics (6 atoms, 972 k-points, 57 empty bands, k·p interpolation between the k-points, spin-polarised): 59 min on 4 vCPUs (AMD EPYC)."]}}